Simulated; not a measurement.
{"property": "formation energy and charge levels of a defect in a 2D semiconductor or insulator", "host": "monolayer MoS₂ (2H)", "formula": "MoS2", "defect": "Pt on a site of Mo beside a vacancy on a site of S", "symbol": "Pt_Mo–v_S", "series": ["Atoms on a site of Mo, beside a vacancy on a site of S, in monolayer MoS₂, with what is put in changing", "Monolayers with Pt on the site of a cation beside a vacancy on the site of an anion, with the host changing"], "method": "Plane-wave PAW DFT in our DFT code, on a free-standing monolayer that repeats only in its plane, with no symmetry and no vibrations. r²SCAN+rVV10 made 89 rough relaxations in a cell of 48 sites at one k-point, from different sites, remade bonds, random moves and net spins, and from the lowest neutral shapes among 120 relaxations in a learned potential. The search had no starts from the learned potential PET-MAD. In 3,051 other cases its starts gave a neutral form over 0.1 eV (4% of a typical gap) below the other first starts' in 1.0%, and such a form of another defect in 2.4%. That test covered only neutral states. r²SCAN+rVV10 relaxed the lowest few at each charge in the main cell of 108 sites at Γ, and HSE06, which has no dispersion here, relaxed the lowest few of those, and each charge's shape at the next. r²SCAN+rVV10 also tried HSE06's lowest. rev-vdW-DF2 relaxed only r²SCAN+rVV10's lowest, or failing that HSE06's. Each of these three functionals has its own lattice, which is held. Forces were brought under 0.025 eV/Å. The charges from −2 to +2 were tried. The screened hybrid is a single point on HSE06's structure. It is r²SCAN with a share of exact exchange that follows the sheet's calculated screening, from 6% at short range to 100% at long range. Spin–orbit coupling is only in the values that name it, which are single points with any moment along the normal. Each listed charge's lowest state in the main cell was tested by our DFT code's search for lower electronic states. A charged cell is corrected to a lone defect by our own form of the dielectric-slab correction (after Komsa and others, Phys. Rev. X 4, 031044), with r²SCAN+rVV10's static polarisabilities and the far atoms' potentials.", "lab_check_and_known_error": "This kind missed its lab check for levels, sites and ionisation energies, and passed it for the type of doping. The levels were measured by tunnelling in Mo and W dichalcogenides on substrates, while these sheets are free, and are themselves uncertain by 0.1 to 0.35 eV. With spin–orbit shifts added, HSE06's one-electron levels missed 21 measured depths by 0.30 eV on average (14% of the gap, against a mark of 10%), mostly by being shallower, and ordered 87% of clearly different pairs rightly. Its charge transition levels missed 12 by 0.29 eV (15%), the screened hybrid's by 0.27 (14%), and both ordered only 55% rightly. HSE06 had the measured type of doping in 24 of 26 cases, and the site, shape or spin in 10 of 14, some of them measured on thicker crystals, and two hosts' ionisation energies missed by 3% on average. Before doubtful measurements were set aside those were 25 of 29, 10 of 15 and, for three hosts, 6%. No formation energy was checked against a measurement. In r²SCAN+rVV10, and mostly in Mo and W dichalcogenides, a cell about twice as large moved formation energies and levels by 0.02 eV on average (under 1% of the mean energy or gap), though a shallow carrier's can move by 0.2. In that functional VASP repeated 49 formation energies to 0.02 eV on average (0.7% of their mean size), and 99 levels to under 0.01 eV (0.3% of the gap). In 59 cases from across this kind, a search with three times the starts found an HSE06 state that was over 0.1 eV lower (4% of a typical gap) at 10 of 195 charges, by up to 0.85 eV, though at none in a Mo or W dichalcogenide.", "definitions": "A defect counts as named while its guests stay near their sites and no other atom leaves its own by most of a bond. Other defects of the same atoms, such as swaps, weren't searched in full. Charge transition levels are thermodynamic, between the lowest shapes and spins found at each charge, and include the weakly screened energy of charging a sheet in vacuum. Of the band gaps, only the screened hybrid's and G₀W₀'s have that energy too, so a level just beyond another method's edge (a negative depth) can be inside a free sheet's gap. The screened hybrid's depths can be a few tenths of an eV too large, as its gap is mostly wider than G₀W₀'s and lacks spin–orbit coupling. A substrate or a dielectric would narrow the gap, and make donors and acceptors shallower. A carrier spreads over the cell if its mean weight on the outer half of the atoms is over 60% of that on all. A charge that is only such a carrier isn't counted, and a method that doesn't hold a charge has no value for its levels. A defect that is positive at mid-gap acts as a donor, and one that is negative as an acceptor, while a neutral one may still be a deep trap. There two charges are given where a level lies within 0.1 eV, and a neutral defect's spread carrier counts as given up. The screening length is 2π times the in-plane polarisability. One-electron levels are Kohn–Sham eigenvalues above that method's valence band, aligned by the far atoms with no charge correction. They're among the ten bands on either side of the last filled one, less those that spread over the cell. Without spin or spin–orbit coupling each holds two electrons. HSE06's solid reservoirs have r²SCAN+rVV10's cells, which are scaled to its own minimum unless they hold layers, chains or molecules. In a limit that is rich in one of the host's elements, the monolayer sets the other's, and no further compound is considered. A method in which the monolayer is unstable against its elements has no such limits. Heights count from the bent sheet, and nearest atoms are in Å from the defect's middle, with z along the normal. Moments are Hirshfeld's. A small v is a vacancy.", "notes": ["HSE06 suits metals poorly, so its formation energies that rest on metallic Pt are less sure, though the levels don't rest on that. In HSE06, r²SCAN+rVV10 and rev-vdW-DF2 that metal has a cohesion of about 4.9, 6.1 and 5.9 eV an atom.", "Pt_Mo–v_S(+2) has opposed moments in HSE06, which favours them, so it may be a broken-symmetry stand-in for the true spin state. Its largest moment is 0.6 μB there, and 0.5 in r²SCAN+rVV10.", "Pt_Mo–v_S(-1) has opposed moments in HSE06, which favours them, so it may be a broken-symmetry stand-in for the true spin state. Its largest moment is 0.8 μB there, and 0.2 in r²SCAN+rVV10.", "In HSE06 the level to the charge -2 lies well inside the conduction band, and isn't listed."], "host_values": {"lattice_constants_Å": {"HSE06": [3.15], "r²SCAN+rVV10": [3.172], "rev-vdW-DF2": [3.17]}, "bonds_in_HSE06_Å": {"Mo–S": [2.39]}, "band_gap_eV": {"HSE06": 2.22, "screened hybrid": 2.75, "r²SCAN+rVV10": 1.77, "rev-vdW-DF2": 1.73, "r²SCAN+rVV10 with spin–orbit coupling": 1.73, "G₀W₀ from r²SCAN, on HSE06's structure": 2.49}, "valence_band_from_the_vacuum_eV": {"HSE06": -6.38, "screened hybrid": -6.66, "r²SCAN+rVV10": -6.16, "rev-vdW-DF2": -6.16, "r²SCAN+rVV10 with spin–orbit coupling": -6.12}, "static_screening_length_in_r²SCAN+rVV10_Å": 42.2, "formation_energy_eV_per_formula_unit": {"HSE06": -2.92, "r²SCAN+rVV10": -2.78, "rev-vdW-DF2": -2.68}}, "formation_energy_when_neutral_eV": {"from fcc Pt, bcc Mo and α-S": {"HSE06": 5.87, "r²SCAN+rVV10": 5.98, "rev-vdW-DF2": 5.83}, "on the two limits": "They are lower bounds, since a guest's own compounds with the host's elements may form first, which can raise them by several eV.", "Mo-rich, with Pt from fcc Pt": {"HSE06": 4.41, "r²SCAN+rVV10": 4.59, "rev-vdW-DF2": 4.5}, "S-rich, with Pt from fcc Pt": {"HSE06": 2.95, "r²SCAN+rVV10": 3.2, "rev-vdW-DF2": 3.16}}, "energy_to_part_it_into_its_two_neutral_defects_eV": {"HSE06": 2.12, "r²SCAN+rVV10": 1.95, "rev-vdW-DF2": 1.86}, "charge_with_the_Fermi_level_at_mid_gap": {"HSE06": "0", "screened hybrid": "0", "r²SCAN+rVV10": "0", "rev-vdW-DF2": "0"}, "charges_stable_within_the_gap": {"HSE06": [1, 0, -1], "screened hybrid": [1, 0, -1]}, "charge_transition_levels": [{"transition": "(+2/+1)", "from_the_vacuum_eV": {"HSE06": -6.72, "screened hybrid": -6.7, "r²SCAN+rVV10": -6.73, "rev-vdW-DF2": -6.74, "r²SCAN+rVV10 with spin–orbit coupling": -6.73}, "above_the_valence_band_eV": {"HSE06": -0.35, "screened hybrid": -0.05, "r²SCAN+rVV10": -0.57, "rev-vdW-DF2": -0.58, "r²SCAN+rVV10 with spin–orbit coupling": -0.61}, "below_the_conduction_band_eV": {"HSE06": 2.57, "screened hybrid": 2.8, "r²SCAN+rVV10": 2.34, "rev-vdW-DF2": 2.3, "r²SCAN+rVV10 with spin–orbit coupling": 2.34}}, {"transition": "(+1/0)", "from_the_vacuum_eV": {"HSE06": -5.77, "screened hybrid": -5.77, "r²SCAN+rVV10": -5.81, "rev-vdW-DF2": -5.85, "r²SCAN+rVV10 with spin–orbit coupling": -5.82}, "above_the_valence_band_eV": {"HSE06": 0.61, "screened hybrid": 0.89, "r²SCAN+rVV10": 0.35, "rev-vdW-DF2": 0.31, "r²SCAN+rVV10 with spin–orbit coupling": 0.31}, "below_the_conduction_band_eV": {"HSE06": 1.62, "screened hybrid": 1.86, "r²SCAN+rVV10": 1.42, "rev-vdW-DF2": 1.42, "r²SCAN+rVV10 with spin–orbit coupling": 1.42}}, {"transition": "(0/-1)", "from_the_vacuum_eV": {"HSE06": -4.49, "screened hybrid": -4.46, "r²SCAN+rVV10": -4.51, "rev-vdW-DF2": -4.52, "r²SCAN+rVV10 with spin–orbit coupling": -4.52}, "above_the_valence_band_eV": {"HSE06": 1.89, "screened hybrid": 2.2, "r²SCAN+rVV10": 1.65, "rev-vdW-DF2": 1.64, "r²SCAN+rVV10 with spin–orbit coupling": 1.6}, "below_the_conduction_band_eV": {"HSE06": 0.33, "screened hybrid": 0.55, "r²SCAN+rVV10": 0.12, "rev-vdW-DF2": 0.09, "r²SCAN+rVV10 with spin–orbit coupling": 0.13}}], "agreement_of_the_methods": "HSE06, r²SCAN+rVV10 and rev-vdW-DF2 agree on the sign of the formation energy from the elements, and span 0.15 eV, or 3% of the largest. HSE06, screened hybrid, r²SCAN+rVV10 and rev-vdW-DF2 agree on its charge at mid-gap. From the vacuum, the 4 functionals' (+2/+1) levels span 0.04 eV, or 2% of HSE06's gap. From the vacuum, the 4 functionals' (+1/0) levels span 0.08 eV, or 4% of HSE06's gap. From the vacuum, the 4 functionals' (0/-1) levels span 0.06 eV, or 3% of HSE06's gap.", "states": [{"charge": 2, "method": "HSE06", "net_spin_μB": 0, "structure": "One Pt lies 0.14 Å along the normal and 0.27 Å sideways from a site of Mo, with 5 S at 2.34 (×2), 2.36 (×2) and 2.42 Å and 6 Mo at 2.95 (×2), 3.22 (×2) and 3.44 (×2) Å. A site of S is empty, and around it Mo–Mo is 3.14 Å, against 3.15 Å in the perfect sheet. The two sites are 2.39 Å apart.", "largest_moments_μB": ["Mo -0.64", "Mo 0.64", "Mo 0.10", "Mo -0.10"], "Bader_charges_e": ["Pt +0.10"], "one_electron_levels_in_the_gap_eV": {"HSE06": ["1.07: up, empty, 60% on Mo, 33% on S, 7% on Pt", "1.44: up, empty, 51% on Mo, 38% on S, 10% on Pt", "1.52: up, empty, 58% on Mo, 30% on S, 12% on Pt", "1.97: up, empty, 72% on Mo, 26% on S", "2.10: up, empty, 63% on S, 28% on Pt, 9% on Mo", "1.07: down, empty, 60% on Mo, 33% on S, 7% on Pt", "1.44: down, empty, 51% on Mo, 38% on S, 10% on Pt", "1.52: down, empty, 58% on Mo, 30% on S, 12% on Pt", "1.97: down, empty, 72% on Mo, 26% on S", "2.10: down, empty, 63% on S, 28% on Pt, 9% on Mo"], "r²SCAN+rVV10 with spin–orbit coupling": ["0.54 (×2): empty", "0.92 (×2): empty", "1.03 (×2): empty", "1.39 (×2): empty", "1.51 (×2): empty", "1.65 (×2): empty"]}, "charge_correction_eV": 3.01, "nearest_atoms": ["Pt 0.00 -1.04 -0.20", "S 1.59 -1.62 1.44", "S -1.59 -1.62 1.44", "S 0.00 0.99 -1.52", "S 1.69 -1.74 -1.67", "S -1.69 -1.74 -1.67", "Mo -1.57 2.02 -0.12", "Mo 1.57 2.02 -0.12", "Mo 1.61 -3.51 -0.06", "Mo -1.61 -3.51 -0.06", "S 3.09 1.06 1.47", "S -3.09 1.06 1.47", "S -1.54 3.73 1.52", "S 1.54 3.73 1.52", "Mo 3.21 -0.77 -0.07", "Mo -3.21 -0.78 -0.07", "S 0.00 -4.44 -1.58"], "next_states_found": [{"higher_by_eV": {"HSE06": 0.07}, "net_spin_μB": 2, "structure": "One Pt lies 0.14 Å along the normal and 0.30 Å sideways from a site of Mo, with 5 S at 2.34 (×2), 2.36 (×2) and 2.42 Å and 6 Mo at 2.93 (×2), 3.23 (×2) and 3.47 (×2) Å. A site of S is empty, and around it Mo–Mo is 3.18 Å, against 3.15 Å in the perfect sheet. The two sites are 2.39 Å apart."}]}, {"charge": 1, "method": "HSE06", "net_spin_μB": 1, "structure": "One Pt lies 0.14 Å along the normal and 0.36 Å sideways from a site of Mo, with 5 S at 2.33 (×2), 2.35 (×2) and 2.42 Å and 5 Mo at 2.86, 2.93, 3.10, 3.40 and 3.42 Å. A site of S is empty, and around it Mo–Mo is 3.18 Å, against 3.15 Å in the perfect sheet. The two sites are 2.39 Å apart.", "largest_moments_μB": ["Mo 0.67", "Mo 0.27", "Mo -0.19", "Mo 0.06", "Pt 0.06"], "Bader_charges_e": ["Pt +0.12"], "one_electron_levels_in_the_gap_eV": {"HSE06": ["0.32: up, filled, 62% on Mo, 33% on S, 5% on Pt", "1.61: up, empty, 62% on Mo, 30% on S, 7% on Pt", "1.71: up, empty, 45% on Mo, 40% on S, 15% on Pt", "2.04: up, empty, 74% on Mo, 24% on S", "0.19: down, filled, 66% on Mo, 32% on S", "1.32: down, empty, 60% on Mo, 33% on S, 7% on Pt", "1.75 (×2): down, empty, 55% on Mo, 34% on S, 10% on Pt", "2.14: down, empty, 74% on Mo, 25% on S"], "r²SCAN+rVV10 with spin–orbit coupling": ["0.08: filled", "0.26: filled", "0.31: filled", "0.75: empty", "1.07: empty", "1.15: empty", "1.24 (×2): empty", "1.48: empty", "1.56: empty"]}, "charge_correction_eV": 0.76, "nearest_atoms": ["Pt -0.07 -1.08 -0.20", "S 1.61 -1.49 1.40", "S 0.10 0.98 -1.47", "S -1.71 -1.76 -1.70", "S -1.60 -1.65 1.46", "S 1.70 -1.65 -1.63", "Mo -1.48 2.03 -0.12", "Mo 1.69 2.01 -0.11", "Mo -1.58 -3.50 -0.06", "Mo 1.67 -3.44 -0.05", "S -3.01 1.07 1.46", "S -1.46 3.75 1.52", "S 1.63 3.75 1.52", "Mo -3.15 -0.77 -0.08", "S 3.20 1.12 1.49", "Mo 3.31 -0.67 -0.09", "S 0.07 -4.39 -1.58", "S 0.06 -4.33 1.50"], "next_states_found": [{"higher_by_eV": {"HSE06": 0.42}, "net_spin_μB": 3, "structure": "One Pt lies 0.15 Å along the normal and 0.37 Å sideways from a site of Mo, with 5 S at 2.33 (×3), 2.36 and 2.44 Å and 5 Mo at 2.86, 2.92, 3.14, 3.37 and 3.45 Å. A site of S is empty, and around it Mo–Mo is 3.26 Å, against 3.15 Å in the perfect sheet. The two sites are 2.39 Å apart."}]}, {"charge": 0, "method": "HSE06", "net_spin_μB": 0, "structure": "One Pt lies 0.13 Å along the normal and 0.47 Å sideways from a site of Mo, with 5 S at 2.33 (×4) and 2.43 Å and 4 Mo at 2.80 (×2) and 3.32 (×2) Å. A site of S is empty, and around it Mo–Mo is 3.22 Å, against 3.15 Å in the perfect sheet. The two sites are 2.39 Å apart.", "Bader_charges_e": ["Pt +0.17"], "one_electron_levels_in_the_gap_eV": {"HSE06": ["0.31: filled, 64% on Mo, 32% on S", "0.59: filled, 62% on Mo, 33% on S, 5% on Pt", "1.80: empty, 66% on Mo, 30% on S, 5% on Pt", "1.97: empty, 46% on Mo, 39% on S, 14% on Pt", "2.17: empty, 75% on Mo, 23% on S"], "r²SCAN+rVV10 with spin–orbit coupling": ["0.33 (×2): filled", "0.56 (×2): filled", "1.28 (×2): empty", "1.44 (×2): empty", "1.62 (×2): empty"]}, "nearest_atoms": ["Pt 0.00 -1.15 -0.19", "S 0.00 0.97 -1.39", "S -1.64 -1.50 1.43", "S 1.64 -1.50 1.43", "S -1.73 -1.63 -1.67", "S 1.73 -1.63 -1.67", "Mo 1.61 2.05 -0.11", "Mo -1.61 2.05 -0.11", "Mo 1.65 -3.40 -0.05", "Mo -1.65 -3.40 -0.05", "S -1.55 3.80 1.51", "S 1.55 3.80 1.51", "S 3.13 1.16 1.49", "S -3.13 1.16 1.49", "Mo 3.27 -0.62 -0.09", "Mo -3.27 -0.62 -0.09", "S 0.00 -4.31 -1.57", "S 0.00 -4.25 1.50"], "next_states_found": [{"higher_by_eV": {"HSE06": 0.3}, "net_spin_μB": 2, "structure": "One Pt lies 0.15 Å along the normal and 0.44 Å sideways from a site of Mo, with 5 S at 2.33 (×3), 2.34 and 2.46 Å and 4 Mo at 2.83 (×2), 3.28 and 3.34 Å. A site of S is empty, and around it Mo–Mo is 3.24 Å, against 3.15 Å in the perfect sheet. The two sites are 2.39 Å apart. Its moments are opposed (a broken-symmetry state), so this isn't a true gap between multiplets."}]}, {"charge": -1, "method": "HSE06", "net_spin_μB": 1, "structure": "One Pt lies 0.16 Å along the normal and 0.51 Å sideways from a site of Mo, with 5 S at 2.32 (×4) and 2.43 Å and 4 Mo at 2.77, 2.79, 3.31 and 3.38 Å. A site of S is empty, and around it Mo–Mo is 3.29 Å, against 3.15 Å in the perfect sheet. The two sites are 2.38 Å apart.", "largest_moments_μB": ["Mo 0.77", "Mo -0.40", "Mo 0.39", "Mo -0.09", "Mo 0.08", "S 0.07", "Pt 0.05"], "Bader_charges_e": ["Pt +0.20"], "one_electron_levels_in_the_gap_eV": {"HSE06": ["0.01: up, filled, 63% on Mo, 37% on S", "0.43: up, filled, 66% on Mo, 31% on S", "0.67: up, filled, 60% on Mo, 35% on S, 5% on Pt", "1.21: up, filled, 63% on Mo, 32% on S, 5% on Pt", "2.08: up, empty, 50% on Mo, 37% on S, 13% on Pt", "0.04: down, filled, 63% on Mo, 36% on S", "0.43: down, filled, 64% on Mo, 33% on S", "0.84: down, filled, 63% on Mo, 33% on S, 5% on Pt", "2.00: down, empty, 68% on Mo, 27% on S, 6% on Pt", "2.17: down, empty, 46% on Mo, 43% on S, 12% on Pt"], "r²SCAN+rVV10 with spin–orbit coupling": ["0.03: filled", "0.43: filled", "0.58: filled", "0.67: filled", "0.76: filled", "1.22: filled", "1.52: empty", "1.57: empty", "1.62: empty", "1.67: empty"]}, "charge_correction_eV": 0.74, "nearest_atoms": ["Pt 0.02 -1.16 -0.22", "S -0.05 0.99 -1.35", "S -1.62 -1.45 1.39", "S -1.74 -1.59 -1.67", "S 1.75 -1.64 -1.70", "S 1.64 -1.51 1.41", "Mo 1.58 2.07 -0.09", "Mo -1.71 2.13 -0.09", "Mo 1.65 -3.40 -0.08", "Mo -1.67 -3.38 -0.07", "S 1.51 3.82 1.52", "S -1.60 3.85 1.52", "S 3.10 1.17 1.49", "S -3.18 1.18 1.50", "Mo -3.31 -0.58 -0.08", "Mo 3.28 -0.63 -0.10", "S -0.02 -4.29 -1.58", "S -0.01 -4.23 1.48"], "next_states_found": [{"higher_by_eV": {"HSE06": 0.32}, "net_spin_μB": 3, "structure": "One Pt lies 0.17 Å along the normal and 0.51 Å sideways from a site of Mo, with 5 S at 2.32 (×4) and 2.41 Å and 4 Mo at 2.78, 2.82, 3.24 and 3.42 Å. A site of S is empty, and around it Mo–Mo is 3.41 Å, against 3.15 Å in the perfect sheet. The two sites are 2.39 Å apart."}]}], "lowest_neutral_shapes_of_the_search": [{"method": "r²SCAN+rVV10, roughly, in the small cell", "above_the_lowest_eV": 0.0, "net_spin_μB": 0, "structure": "One Pt lies 0.12 Å along the normal and 0.52 Å sideways from a site of Mo, with 5 S at 2.34 (×4) and 2.45 Å and 4 Mo at 2.79 (×2), 3.31 and 3.34 Å. A site of S is empty, and around it Mo–Mo is 3.22 Å, against 3.17 Å in the perfect sheet. The two sites are 2.40 Å apart."}, {"method": "r²SCAN+rVV10, roughly, in the small cell", "above_the_lowest_eV": 0.59, "net_spin_μB": 0, "structure": "One Pt lies 0.25 Å along the normal and 0.51 Å sideways from a site of Mo, with 4 S at 2.33 (×2), 2.35 and 2.41 Å and 4 Mo at 2.74, 2.81, 3.21 and 3.28 Å. From it, that site's other neighbours are 1 S at 3.29 Å. A site of S is empty, and around it Mo–Mo is 3.14 Å, against 3.17 Å in the perfect sheet. The two sites are 2.40 Å apart."}, {"method": "r²SCAN+rVV10, roughly, in the small cell", "above_the_lowest_eV": 0.99, "net_spin_μB": 0, "structure": "One S lies 1.39 Å from the sheet's middle plane, in a hollow, with 1 Pt at 2.32 Å and 2 Mo at 2.52 Å. One Pt lies 0.20 Å along the normal and 0.37 Å sideways from a site of Mo, with 5 S at 2.31 (×2), 2.34 and 2.37 (×2) Å and 4 Mo at 2.92 (×2) and 3.19 (×2) Å. A site of S is empty, and around it Mo–Mo is 3.31 Å, against 3.17 Å in the perfect sheet. A site of S is empty, and around it Mo–Mo is 3.32 Å, against 3.17 Å in the perfect sheet."}], "run_times": ["r²SCAN+rVV10 single point in our DFT code (48 atoms): 16 s on 4 vCPUs (AMD EPYC).", "r²SCAN+rVV10 rough relaxations of the search, up to eight in turn, in our DFT code, 19 runs (47 atoms): 37 to 1,678 s each on 4 vCPUs (AMD EPYC 9755).", "relaxations with a learned potential, and not DFT (47 atoms): 3 s on one shared H100.", "r²SCAN+rVV10 single point in our DFT code, 7 runs (107 to 108 atoms): 28 to 237 s each on 16 vCPUs (AMD EPYC, AMD EPYC 9755).", "r²SCAN+rVV10 relaxation in our DFT code, 13 runs (107 atoms): 95 to 234 s each on 16 vCPUs (AMD EPYC 9755).", "HSE06 single point in our DFT code (108 atoms): 13 s on one H200.", "HSE06 relaxation in our DFT code, 16 runs (107 atoms): 12 to 37 s each on one H100.", "HSE06 search for a lower electronic state in our DFT code, 5 runs (107 atoms): 35 to 160 s each on one H100.", "r²SCAN+rVV10 search for a lower electronic state in our DFT code, 7 runs (107 atoms): 342 to 1,237 s each on 16 vCPUs (AMD EPYC 9755, Intel Xeon 6975P-C, Intel Xeon Platinum 8488C).", "screened hybrid single point in our DFT code (108 atoms): 24 s on one H200.", "screened hybrid single point with a search for a lower electronic state in our DFT code, 5 runs (107 atoms): 54 to 138 s each on one H100.", "rev-vdW-DF2 single point in our DFT code (108 atoms): 21 s on 16 vCPUs (AMD EPYC).", "rev-vdW-DF2 relaxation with a search for a lower electronic state in our DFT code, 5 runs (107 atoms): 96 to 311 s each on 16 vCPUs (AMD EPYC 9755, Intel Xeon 6975P-C).", "r²SCAN+rVV10 spin–orbit single point in our DFT code (108 atoms): 11 s on one H200.", "r²SCAN+rVV10 spin–orbit single point with a search for a lower electronic state in our DFT code, 5 runs (107 atoms): 19 to 52 s each on one H100."]}